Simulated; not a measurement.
{"title": "A matched pair for the selective deposition of HfO₂: Hf(OiPr)₄, with aniline as the inhibitor, on Ru(0001) and on HfO₂", "precursor": "Hf(OiPr)₄ [tetraisopropoxohafnium]", "inhibitor": "aniline", "co-reactant": "H₂O [water]", "series": ["Selective deposition: each precursor, after aniline, on two surfaces. The first is bare Ru(0001), and the second is amorphous HfO₂ with 6.7 OH per nm²", "Selective deposition: Hf(OiPr)₄ [tetraisopropoxohafnium], after each inhibitor, on two surfaces. The first is bare Ru(0001), and the second is amorphous HfO₂ with 6.7 OH per nm²"], "method": "Plane-wave PAW DFT, on periodic slabs. Learned potentials quenched any glass and proposed the poses and paths, and r²SCAN+rVV10 refined the lowest, so it gives the structures, bond lengths and charges. The other functionals' energies are single points on those structures, with hybrids only where the slab has a gap. A lower pose or path may exist, and only a few sorts of first reaction were searched. On a layer those were up to three sorts at what is left of the surface, and one attack on the inhibitor.", "known_errors": "Such calculations failed our test of whether they predict a measured selectivity. A kinetic rule, which we fixed beforehand, turned their energies into a call of growth on one surface, on the other, or with no selectivity. It was right for 22 of 50 published cases (44%), where always saying “no selectivity” is right for 25. Of the 25 selective cases it got 6 and had 3 backwards, and it called 9 of the other 25 selective. Where all the functionals agreed it was right for 19 of 38. On 24 further cases it got 11, as does that same guess. This tests the slabs, the energies and that rule together, and says nothing of any one energy's accuracy. The simpler comparisons of rates that are given here weren't tested themselves, and neither they nor the methods' agreement should be read as a forecast of whether or where a film grows. Each surface is one small, ideal patch, which is taken to stay as it is. A rate is that of the most reactive site that was found, however scarce, so a face with few such sites can seem as reactive as one with many. Steps, grain boundaries, dirt, later reactions, the precursor's decomposition in the gas and the growth of nuclei are left out, so a ratio of first steps' rates isn't a film's selectivity. This method's transition states missed our check against measurements: r²SCAN+rVV10 put 18 of 19, mostly of small molecules on silicon and metals, lower against the gas than experiments do, and was off by 0.38 eV on average (76% of their mean size, or 3.7 decades in a rate at 250 °C), and rev-vdW-DF2 by 0.30 eV (59%). A second check judged r²SCAN+rVV10's mean errors by pass marks that we fixed beforehand. Its measurements are mostly of small molecules, and its desorptions mostly of weakly bound ones, near 200 K. The 55 free-energy barriers to desorption from metals were 22% off, mostly too high, which passes, but is no better than guessing one value for all (rev-vdW-DF2 was 30% off, mostly too low, and misses). Without Au and Ag r²SCAN+rVV10's error is 32%, which would miss. The 31 on bare oxides and graphite were 18% off, which passes (rev-vdW-DF2 was 29% off, and misses). The 20 prefactors of desorption were 1.5 decades off, mostly too high, which only just passes, but is no better than guessing one value for all. The 16 free-energy barriers to a first reaction on metals were 26% off, mostly too low, which misses (rev-vdW-DF2 was 26% off, mostly too low, and misses). The 14 free-energy barriers to a layer's decomposition on metals were 51% off, mostly too high, which misses, and is no better than guessing one value for all (rev-vdW-DF2 was 50% off, and misses). The worst was four times too high, in a perfect layer that left its fragments no free site, and 3 more layers gave no value. The 10 chances that a precursor reacts at a collision were 4.2 decades off, too high in 8, which misses, and is no better than guessing one value for all (rev-vdW-DF2 was 4.0 decades off, too high in 8, and misses). About half of those references are our estimates from the dose that saturates a face, whereas the calculation is for its best site. The 12 chances that H₂ or CH₄ reacts at a collision with a metal were 1.6 decades off, too high in 12, which passes (rev-vdW-DF2 was 1.0 decades off, too high in 10, and passes). The 43 full layers' densities were 27% off, which misses. On metals the outcome was right for 42 of 43 molecules that react on heating, and 18 of 27 that leave whole, which misses. Another 5 of its slowest cases hadn't ended. No rate was checked for a precursor of Mo, Ru or Hf, on a native oxide, or for any precursor on a layer.", "definitions": "Energies are electronic ones, in eV, with no zero-point term. A binding energy, a top and a reaction energy count from the surface and the molecule apart, and are negative where they lie lower. A reaction's top is its highest saddle, or what stands in for one, and its products may lie higher still. Its barrier is that top above the whole molecule's bound state, as it's given. No barrier was searched between that state and the gas or a path's start, so the desorption barrier is taken as the binding's size. A reaction's values are those of the site where its path was followed, and its product may lie lower at another. A table of the fastest reaction's rates takes each method's own fastest at each temperature. But on a layer each reaction's way in from the gas was followed too, and gives the top where it's the harder step. A layer's loss counts from the intact layer, with any co-reactant apart. It's that of one of the better-held molecules, so a weaker one may go sooner, and the last ones later. A method that has no value for it is given r²SCAN+rVV10's in the fates. Those and the uptakes are a freshly dosed layer's, before any co-reactant. A star marks what is bound to the surface, and ·H a molecule or ligand that has taken up a hydrogen.", "rates": {"about": "Rates are by transition-state theory, from each named method's energies on r²SCAN+rVV10's structures, with a value for each temperature. The spread is the range of the methods' logarithms. rev-vdW-DF2 and optB88-vdW are close kin, so their agreement shows little. Gases are ideal, with their translation, rigid rotation, symmetry number and spin. Calculated vibrations are r²SCAN+rVV10's harmonic ones, of the whole molecule and of the surface's light atoms that it engages. A small imaginary one counts as real, and any under 50 cm⁻¹ is raised to that. Estimated vibrations come from a rule of ours, which turns a gas's rigid motions into soft vibrations and is fitted to calculated ones, so their prefactors are only typical ones. On 919 calculated states, most of them outside that fit, it misses the free energy's thermal part by 12% on average (about 13-fold in a rate at 280 °C), and by far more with bulky ligands, so it's shifted to match a like calculated state where there is one. For a bulky precursor that is bonded or reacting on an insulator's layer, that shift instead comes from fits of ours to how tightly its structure is held, made on about 4,000 calculated states. With each face left out in turn, they miss those states' thermal part by 5% on average (about threefold in a rate at 250 °C). They're less sure in the most crowded states, and at a top that is no saddle. On a conductor's layer the same fits are used, and are less sure, since they were made on insulators. They're corrected there by half of their mean miss on the clean face, for that precursor or else for others. Every site is taken to cover 0.2 nm², to match the calculated one, to ignore its neighbours and to trap each molecule that strikes it while it's empty. Desorption follows from that by detailed balance. “At once” marks a constant over kT/h, about 10¹³ s⁻¹, where this theory fails and no spread is given. A reaction's rate is how fast an unreacted site is converted for good, if that were its only reaction. A product can fall back until its by-product leaves, or until a further step uses it up, which is assumed to take a second. Only the time that a site spends unreacted is counted, so a rate can exceed that step's. A layer's group that leaves as a molecule counts as lost only once it's in the gas. An H atom that splits off an arriving molecule on a metal is assumed not to return. The rate includes the wait for a molecule, so it can't exceed the collisions, and methods that all reach that limit may still differ on the barrier. Tunnelling, other conformers and a weakly bound molecule's free gliding are left out, so the spread isn't the whole error. These are single steps on an ideal face, and not rates of growth.", "celsius": [150, 250, 350], "pressures_Pa": {"precursor": 10, "inhibitor": 100, "co-reactant": 100}}, "surfaces": {"Ru(0001)": {"is": "bare Ru(0001)", "work_function_eV": {"r²SCAN+rVV10": 5.14}}, "HfO₂": {"is": "amorphous HfO₂ with 6.7 OH per nm²", "note": "This is one patch of 1.2 nm² of one glass, whose sites differ from each other and from other patches'.", "slab's_band_edges_from_the_vacuum_eV": {"r²SCAN+rVV10": {"highest_filled": -5.68, "lowest_empty": -1.39}, "HSE06-D3(BJ)": {"highest_filled": -6.37, "lowest_empty": -1.07}}}}, "precursor_on_the_clean_surfaces": {"Ru(0001)": {"cell": "1.57 nm², 100 atoms before the gas, 3×3 k-points and 540 eV", "whole_molecule": {"held_by": "4 bonds between its Hf and the face's Ru and 3 bonds between its O and the face's Ru", "shortest_distances_Å": {"its Hf to the face's Ru": 2.63, "its O to the face's Ru": 2.14}, "its_most_stretched_bond": "Hf–O, by 12%", "bader_charge_of_the_bound_molecule_e": -0.17, "binding_energy_eV": {"r²SCAN+rVV10": -3.5, "rev-vdW-DF2": -2.71, "optB88-vdW": -2.9, "spread": "0.79 eV (23%)"}, "vibrations": "calculated", "desorption": {"log10_prefactor_per_second_at_250_C": 22.3, "log10_rate_constant_per_second": {"r²SCAN+rVV10": [-19.9, -11.8, -6.3], "rev-vdW-DF2": [-10.5, -4.2, 0.0], "optB88-vdW": [-12.7, -6.0]}}}, "fastest_reaction_by_r²SCAN+rVV10_at_250_C": {"equation": "Hf(OiPr)₄ → C₁₂H₂₇HfO₄* + H*, by C–H scission", "doubts": ["Some of these results are doubtful; see the notes after them."], "sort": "scission of one of its C–H bonds", "lengths_at_its_top_Å": {"C–H, parting": 1.48}, "bader_charge_of_the_gas's_atoms_at_its_end_e": -0.51, "reaction_energy_eV": {"r²SCAN+rVV10": -3.67, "rev-vdW-DF2": -2.85, "optB88-vdW": -2.91, "spread": "0.82 eV (22%)"}, "vibrations": "calculated and estimated", "log10_prefactor_per_second_at_250_C": 13.8, "notes_on_the_results": {"doubts": ["By r²SCAN+rVV10 at 250 °C its H could return within a second, so its rate holds only if that H is carried off."]}}, "other_reactions": [{"equation": "Hf(OiPr)₄ → Hf(OiPr)₃* + OiPr*", "doubts": ["Some of these results are doubtful; see the notes after them."], "r²SCAN+rVV10": {"reaction_energy_eV": -3.37}, "notes_on_the_results": {"doubts": ["At 250 °C its product mostly falls back.", "Its saddle is very loose, or another motion's.", "Its reaction energy is that of a lower form of the product, to which no way was calculated."]}}]}, "HfO₂": {"cell": "2.39 nm², 210 atoms before the gas, 1×1 k-points and 540 eV", "whole_molecule": {"held_by": "2 bonds between its Hf and the face's O, 1 bond between its O and the face's Hf and 2 hydrogen bonds between its O and the face's H", "shortest_distances_Å": {"its Hf to the face's O": 2.16, "its O to the face's Hf": 2.18, "its O to the face's H": 1.6}, "its_most_stretched_bond": "Hf–O, by 11%", "bader_charge_of_the_bound_molecule_e": 0.02, "binding_energy_eV": {"r²SCAN+rVV10": -3.46, "rev-vdW-DF2": -2.86, "optB88-vdW": -3.36, "HSE06-D3(BJ)": -3.51, "ωB97M-V": -3.6, "spread": "0.74 eV (21%)"}, "vibrations": "calculated", "desorption": {"log10_prefactor_per_second_at_250_C": 23.5, "log10_rate_constant_per_second": {"r²SCAN+rVV10": [-17.0, -9.3, -4.0], "rev-vdW-DF2": [-9.9, -3.5, 0.8], "optB88-vdW": [-15.8, -8.3, -3.2], "HSE06-D3(BJ)": [-17.6, -9.7, -4.4], "ωB97M-V": [-18.7, -10.6, -5.2], "spread": [8.8, 7.1, 6.0]}}}, "fastest_reaction_by_r²SCAN+rVV10_at_250_C": {"equation": "O–H* + Hf(OiPr)₄ → O–Hf(OiPr)₃* + iPrOH", "sort": "exchange of its OiPr with the face's O–H", "lengths_at_its_top_Å": {"O–H, parting": 1.26, "H–O, forming": 1.17, "Hf–O, forming": 2.12}, "reaction_energy_with_the_by_product_in_the_gas_eV": {"r²SCAN+rVV10": -1.94, "optB88-vdW": -1.84, "HSE06-D3(BJ)": -2.01, "ωB97M-V": -2.01}, "the_same_with_the_product_settled_to_a_lower_form_which_the_rates_do_not_use_eV": {"r²SCAN+rVV10": -2.05, "rev-vdW-DF2": -1.64, "optB88-vdW": -1.95, "HSE06-D3(BJ)": -2.12, "ωB97M-V": -2.12, "spread": "0.48 eV (23%)"}, "desorption_barrier_of_the_by_product_eV": {"r²SCAN+rVV10": 0.87, "rev-vdW-DF2": 0.74, "optB88-vdW": 0.89, "HSE06-D3(BJ)": 0.81, "ωB97M-V": 0.94, "spread": "0.20 eV (23%)"}, "vibrations": "calculated", "log10_prefactor_per_second_at_250_C": 12.7}, "other_reactions": [{"equation": "Hf(OiPr)₄ → Hf(OiPr)₃* + OiPr*", "doubts": ["Some of these results are doubtful; see the notes after them."], "r²SCAN+rVV10": {"reaction_energy_eV": -2.81}, "notes_on_the_results": {"doubts": ["At 250 °C its product mostly falls back.", "Its saddle is very loose, or another motion's."]}}]}}, "inhibitor_on_the_clean_surfaces": {"Ru(0001)": {"cell": "1.01 nm², 64 atoms before the gas, 3×3 k-points and 510 eV", "whole_molecule": {"held_by": "3 bonds between its C and the face's Ru and 1 bond between its N and the face's Ru", "shortest_distances_Å": {"its C to the face's Ru": 2.15, "its N to the face's Ru": 2.21}, "its_most_stretched_bond": "C–C, by 4%", "bader_charge_of_the_bound_molecule_e": -0.29, "binding_energy_eV": {"r²SCAN+rVV10": -3.48, "rev-vdW-DF2": -3.03, "optB88-vdW": -2.75, "spread": "0.73 eV (21%)"}, "vibrations": "calculated", "desorption": {"log10_prefactor_per_second_at_250_C": 19.0, "log10_rate_constant_per_second": {"r²SCAN+rVV10": [-22.2, -14.3, -8.9], "rev-vdW-DF2": [-16.8, -10.0, -5.3], "optB88-vdW": [-13.5, -7.2, -3.0], "spread": [8.7, 7.1, 5.9]}}}, "fastest_reaction_by_r²SCAN+rVV10_at_250_C": {"equation": "aniline → NHPh* + H*, by N–H scission", "doubts": ["Some of these results are doubtful; see the notes after them."], "sort": "scission of its N–H bond", "lengths_at_its_top_Å": {"N–H, parting": 1.45}, "bader_charge_of_the_gas's_atoms_at_its_end_e": -1.01, "reaction_energy_eV": {"r²SCAN+rVV10": -3.47, "rev-vdW-DF2": -3.03, "optB88-vdW": -2.73, "spread": "0.74 eV (21%)"}, "vibrations": "calculated and estimated", "log10_prefactor_per_second_at_250_C": 13.3, "notes_on_the_results": {"doubts": ["By r²SCAN+rVV10 at 250 °C its H could return within a second, so its rate holds only if that H is carried off.", "Its reaction energy is that of a lower form of the product, to which no way was calculated."]}}, "other_reactions": [{"equation": "aniline → C₆H₆N* + H*, by C–H scission", "r²SCAN+rVV10": {"reaction_energy_eV": -3.14}}]}, "HfO₂": {"cell": "1.19 nm², 105 atoms before the gas, 1×1 k-points and 540 eV", "whole_molecule": {"held_by": "1 bond between its N and the face's Hf and 1 hydrogen bond between its H and the face's O", "shortest_distances_Å": {"its N to the face's Hf": 2.45, "its H to the face's O": 1.93}, "bader_charge_of_the_bound_molecule_e": 0.05, "binding_energy_eV": {"r²SCAN+rVV10": -1.4, "rev-vdW-DF2": -1.18, "optB88-vdW": -1.42, "HSE06-D3(BJ)": -1.54}, "vibrations": "calculated", "desorption": {"log10_prefactor_per_second_at_250_C": 18.3, "log10_rate_constant_per_second": {"r²SCAN+rVV10": [3.1, 6.0, 8.0], "rev-vdW-DF2": [5.7, 8.1, 9.7], "optB88-vdW": [2.8, 5.8, 7.8], "HSE06-D3(BJ)": [1.4, 4.7, 6.9], "ωB97M-V": [1.9, 5.1, 7.2], "spread": [4.3, 3.4, 2.8]}}}, "fastest_reaction_by_r²SCAN+rVV10_at_250_C": {"equation": "OH* + aniline → NHPh* + H₂O", "sort": "condensation of its N–H with the face's O–H group", "lengths_at_its_top_Å": {"N–H, parting": 1.44, "H–O, forming": 1.11, "Hf–N, forming": 2.28}, "reaction_energy_with_the_by_product_in_the_gas_eV": {"r²SCAN+rVV10": 0.28, "rev-vdW-DF2": 0.39, "optB88-vdW": 0.29, "HSE06-D3(BJ)": 0.1, "ωB97M-V": 0.25, "spread": "0.29 eV (104%)"}, "desorption_barrier_of_the_by_product_eV": {"r²SCAN+rVV10": 0.63, "rev-vdW-DF2": 0.58, "optB88-vdW": 0.65, "HSE06-D3(BJ)": 0.58, "ωB97M-V": 0.6, "spread": "0.07 eV (11%)"}, "vibrations": "calculated", "log10_prefactor_per_second_at_250_C": 13.2}, "other_reactions": [{"equation": "aniline → aniline*, which only swaps a proton with the face", "doubts": ["Some of these results are doubtful; see the notes after them."], "r²SCAN+rVV10": {"reaction_energy_eV": -1.37}, "notes_on_the_results": {"doubts": ["At 250 °C its product mostly falls back.", "Its saddle is very loose, or another motion's.", "Bonds other than its own changed too, and the energies include that.", "Its product is the whole molecule again, so its energy is no scission's, and its rate is only that of the swap."]}}]}}, "inhibitor_layers": {"Ru(0001)": {"form": "a layer of C₆H₆N from aniline, held by N–Ru and C–Ru bonds (aniline → C₆H₆N* + ½ H₂)", "molecules_in_the_cell": 3, "molecules_per_nm2": 1.9, "height_Å": 2.6, "bonds_to_the_face": {"N–Ru": {"for_each_molecule": 1.0, "mean_Å": 2.14}, "C–Ru": {"for_each_molecule": 4.7, "mean_Å": 2.28}}, "share_of_the_face_hidden_from_above": 0.74, "widest_opening_from_above_Å": 3.6, "widest_opening_with_one_missing_Å": 6.8, "energy_of_adding_the_first_eV": {"r²SCAN+rVV10": -2.85, "rev-vdW-DF2": -2.47, "optB88-vdW": -2.26, "spread": "0.59 eV (21%)"}, "loss_by_H₂O": {"equation": "C₆H₆N* + H₂O → aniline + OH*", "doubts": ["Some of these results are doubtful; see the notes after them."], "note": "In r²SCAN+rVV10 its top is crossed far faster than this, and the rate is set by the escape of what leaves.", "reaction_energy_with_the_by_product_adsorbed_eV": {"rev-vdW-DF2": -0.86, "optB88-vdW": -0.87}, "reaction_energy_with_the_by_product_in_the_gas_eV": {"r²SCAN+rVV10": 2.12, "rev-vdW-DF2": 1.84, "optB88-vdW": 1.59, "spread": "0.53 eV (25%)"}, "the_same_with_the_product_settled_to_a_lower_form_which_the_rates_do_not_use_eV": {"r²SCAN+rVV10": 1.93, "rev-vdW-DF2": 1.71}, "vibrations": "calculated", "notes_on_the_results": {"doubts": ["The layer is crowded, in that its weakest molecule gains 0.5 eV less than a lone one in r²SCAN+rVV10. Any one molecule's loss can relieve that, so a fast loss may only thin the layer."]}}}, "HfO₂": {"form": "a layer of C₆H₆N from aniline, held by N–Hf bonds, in place of some of the face's OH (aniline + OH* → C₆H₆N* + H₂O)", "molecules_in_the_cell": 5, "molecules_per_nm2": 4.2, "height_Å": 4.2, "bonds_to_the_face": {"N–Hf": {"for_each_molecule": 1.6, "mean_Å": 2.26}}, "share_of_the_face_hidden_from_above": 0.95, "widest_opening_from_above_Å": 1.2, "widest_opening_with_one_missing_Å": 2.3, "face's_protons_left_in_the_cell": {"O–H": 3}, "energy_of_adding_the_first_eV": {"r²SCAN+rVV10": 0.23, "rev-vdW-DF2": 0.34, "optB88-vdW": 0.24, "HSE06-D3(BJ)": 0.04, "ωB97M-V": 0.19, "spread": "0.30 eV (130%)"}, "loss_by_heat": {"equation": "C₆H₆N* + H* → aniline", "doubts": ["Some of these results are doubtful; see the notes after them."], "reaction_energy_with_the_by_product_in_the_gas_eV": {"r²SCAN+rVV10": 1.11, "rev-vdW-DF2": 0.84, "optB88-vdW": 1.06, "HSE06-D3(BJ)": 1.26, "ωB97M-V": 1.13, "spread": "0.42 eV (38%)"}, "vibrations": "calculated and estimated", "log10_rate_per_molecule_per_second": {"r²SCAN+rVV10": [4.8, 6.9], "rev-vdW-DF2": [4.3, 6.7, 8.0], "optB88-vdW": [0.9, 4.2, 6.4], "HSE06-D3(BJ)": [0.2, 3.6, 5.9], "ωB97M-V": [0.3, 3.7, 6.0]}, "notes_on_the_results": {"doubts": ["A stretch of its way has no located saddle, and a higher one may lie there.", "Its top has no imaginary vibration among the atoms that were moved, so it's very flat, or needs more of the face to move.", "The layer is crowded, in that its weakest molecule gains 0.5 eV less than a lone one in r²SCAN+rVV10. Any one molecule's loss can relieve that, so a fast loss may only thin the layer."]}}, "loss_by_H₂O": {"equation": "C₆H₆N* + H₂O → aniline + OH*", "doubts": ["Some of these results are doubtful; see the notes after them."], "reaction_energy_with_the_by_product_in_the_gas_eV": {"r²SCAN+rVV10": -0.2, "rev-vdW-DF2": -0.23, "optB88-vdW": -0.03, "HSE06-D3(BJ)": 0.04, "ωB97M-V": -0.04, "spread": "0.27 eV (135%)"}, "vibrations": "calculated", "notes_on_the_results": {"doubts": ["A stretch of its way has no located saddle, and a higher one may lie there.", "One of its bonds parts where no saddle was located, so its saddle is that of another stage.", "The layer is crowded, in that its weakest molecule gains 0.5 eV less than a lone one in r²SCAN+rVV10. Any one molecule's loss can relieve that, so a fast loss may only thin the layer."]}}, "notes_on_the_results": {"doubts": ["At 200 °C, with the inhibitor at 100 Pa and what it gives off at 0.1 Pa, this layer's free energy is about 1.2 eV a cell above that of the clean face, by r²SCAN+rVV10 and a lone molecule's thermal terms. So it would fill only with more of the inhibitor, or less of that gas."]}}}, "precursor_on_a_full_layer": {"Ru(0001)": {"cell": "1.57 nm², with 139 atoms in the slab and its layer, 2×2 k-points and a cutoff of 540 eV", "not_searched": ["No further reaction was searched, since in the learned potential the precursor reacts freely with the face itself."], "whole_molecule": {"held_by": "bonding of its Hf to an inhibitor's N and bonding of its O to the face's Ru", "shortest_distances_Å": {"its O to the face's Ru": 2.28, "its Hf to an inhibitor's N": 2.23}, "height_of_its_Hf_above_the_undisturbed_layer's_highest_heavy_atom_Å": 1.2, "bader_charge_of_the_bound_molecule_e": -0.05, "binding_energy_eV": {"r²SCAN+rVV10": -2.11, "rev-vdW-DF2": -1.6, "optB88-vdW": -2.01, "spread": "0.51 eV (24%)"}, "vibrations": "estimated", "desorption": {"log10_prefactor_per_second_at_250_C": 23.7, "log10_rate_constant_per_second": {"r²SCAN+rVV10": [-0.7, 4.0, 7.1], "rev-vdW-DF2": [5.3, 8.8, 11.2], "optB88-vdW": [0.5, 4.9, 7.9], "spread": [6.0, 4.8, 4.1]}}}, "fastest_reaction_by_r²SCAN+rVV10_at_250_C": {"equation": "Hf(OiPr)₄ → C₁₂H₂₇HfO₄* + H*, by C–H scission", "doubts": ["Some of these results are doubtful; see the notes after them."], "sort": "scission of one of its C–H bonds", "lengths_at_its_top_Å": {"C–H, parting": 1.69}, "reaction_energy_eV": {"r²SCAN+rVV10": -1.68, "rev-vdW-DF2": -1.15, "optB88-vdW": -1.46, "spread": "0.53 eV (32%)"}, "vibrations": "estimated", "log10_prefactor_per_second_at_250_C": 12.7, "notes_on_the_results": {"doubts": ["By r²SCAN+rVV10 at 250 °C its H could return within a second, so its rate holds only if that H is carried off.", "Its saddle wasn't followed down to the reactants and the products."]}}}, "HfO₂": {"note": "These take the layer as given, though r²SCAN+rVV10 doesn't show it to stay at 150 or 250 or 350 °C.", "cell": "1.19 nm², with 160 atoms in the slab and its layer, 1×1 k-points and a cutoff of 540 eV", "doubts": ["Some of these results are doubtful; see the notes after them."], "not_searched": ["The clean face's reaction Hf(OiPr)₄ → Hf(OiPr)₃* + OiPr* wasn't searched here."], "whole_molecule": {"held_by": "no bond or hydrogen bond, going by distances", "shortest_distances_Å": {"its Hf to an inhibitor's H": 3.03}, "bader_charge_of_the_bound_molecule_e": -0.01, "binding_energy_eV": {"r²SCAN+rVV10": -1.05, "rev-vdW-DF2": -0.88, "optB88-vdW": -1.39, "HSE06-D3(BJ)": -1.05, "ωB97M-V": -1.22, "spread": "0.51 eV (49%)"}, "vibrations": "estimated", "desorption": {"log10_prefactor_per_second_at_250_C": 19.9, "log10_rate_constant_per_second": {"r²SCAN+rVV10": [8.6, 10.8, 12.3], "rev-vdW-DF2": [10.8, 12.5, "at once"], "optB88-vdW": [4.7, 7.6, 9.6], "HSE06-D3(BJ)": [8.7, 10.9, 12.3], "ωB97M-V": [6.6, 9.2, 10.9], "spread": [6.1, 4.9, null]}}}, "fastest_reaction_by_r²SCAN+rVV10_at_250_C": {"equation": "O–H* + Hf(OiPr)₄ → O–Hf(OiPr)₃* + iPrOH", "doubts": ["Some of these results are doubtful; see the notes after them."], "sort": "exchange of its OiPr with the face's O–H", "lengths_at_its_top_Å": {"O–H, parting": 1.19, "H–O, forming": 1.24, "Hf–O, forming": 2.28}, "reaction_energy_with_the_by_product_in_the_gas_eV": {"r²SCAN+rVV10": 0.63, "rev-vdW-DF2": 0.67, "optB88-vdW": 0.25, "HSE06-D3(BJ)": 0.68, "ωB97M-V": 0.52, "spread": "0.43 eV (68%)"}, "desorption_barrier_of_the_by_product_eV": {"r²SCAN+rVV10": 0.59, "rev-vdW-DF2": 0.52, "optB88-vdW": 0.74, "HSE06-D3(BJ)": 0.5, "ωB97M-V": 0.64, "spread": "0.24 eV (41%)"}, "vibrations": "calculated and estimated", "log10_prefactor_per_second_at_250_C": 10.9, "notes_on_the_results": {"doubts": ["Its saddle wasn't followed down to the reactants and the products.", "The search drew one of the face's own O atoms 2.8 Å up, and the energies include that. No barrier to that was calculated.", "The search drew one of the face's own O atoms 2.8 Å up in the products, and the energies include that. No barrier to that was calculated.", "Other bonds changed too, or an inhibitor was pushed up, and the energies include that."]}}, "notes_on_the_results": {"doubts": ["The bound precursor comes within 2.3 Å of its periodic image, so its energy includes that contact."]}}}, "precursor_on_a_layer_with_one_molecule_missing": {"Ru(0001)": {"cell": "1.57 nm², with 126 atoms in the slab and its layer, 2×2 k-points and a cutoff of 540 eV", "not_searched": ["No further reaction was searched, since in the learned potential the precursor reacts freely with the face itself."], "whole_molecule": {"held_by": "bonding of its Hf to an inhibitor's N, bonding of its O to the face's Ru and bonding of its Hf to the face's Ru", "shortest_distances_Å": {"its O to the face's Ru": 2.19, "its Hf to an inhibitor's N": 2.17}, "height_of_its_Hf_above_the_undisturbed_layer's_highest_heavy_atom_Å": 0.9, "bader_charge_of_the_bound_molecule_e": -0.04, "binding_energy_eV": {"r²SCAN+rVV10": -2.79, "rev-vdW-DF2": -2.09, "optB88-vdW": -2.39, "spread": "0.70 eV (25%)"}, "vibrations": "estimated", "desorption": {"log10_prefactor_per_second_at_250_C": 23.5, "log10_rate_constant_per_second": {"r²SCAN+rVV10": [-9.1, -2.8, 1.4], "rev-vdW-DF2": [-0.7, 3.9, 7.0], "optB88-vdW": [-4.3, 1.0, 4.6], "spread": [8.4, 6.7, 5.6]}}}, "fastest_reaction_by_r²SCAN+rVV10_at_250_C": {"equation": "Hf(OiPr)₄ → C₁₂H₂₇HfO₄* + H*, by C–H scission", "doubts": ["Some of these results are doubtful; see the notes after them."], "sort": "scission of one of its C–H bonds", "lengths_at_its_top_Å": {"C–H, parting": 1.54}, "reaction_energy_eV": {"r²SCAN+rVV10": -2.59, "rev-vdW-DF2": -1.92, "optB88-vdW": -2.13, "spread": "0.67 eV (26%)"}, "vibrations": "estimated", "log10_prefactor_per_second_at_250_C": 12.6, "notes_on_the_results": {"doubts": ["By r²SCAN+rVV10 at 250 °C its H could return within a second, so its rate holds only if that H is carried off."]}}}, "HfO₂": {"note": "These take the layer as given, though r²SCAN+rVV10 doesn't show it to stay at 150 or 250 or 350 °C.", "cell": "1.19 nm², with 149 atoms in the slab and its layer, 1×1 k-points and a cutoff of 540 eV", "doubts": ["Some of these results are doubtful; see the notes after them."], "not_searched": ["The clean face's reaction Hf(OiPr)₄ → Hf(OiPr)₃* + OiPr* wasn't searched here."], "whole_molecule": {"held_by": "no bond or hydrogen bond, going by distances", "shortest_distances_Å": {"its Hf to an inhibitor's H": 3.06}, "bader_charge_of_the_bound_molecule_e": -0.01, "binding_energy_eV": {"r²SCAN+rVV10": -1.09, "rev-vdW-DF2": -0.93, "optB88-vdW": -1.41, "HSE06-D3(BJ)": -1.15, "ωB97M-V": -1.27, "spread": "0.48 eV (44%)"}, "vibrations": "estimated", "desorption": {"log10_prefactor_per_second_at_250_C": 19.9, "log10_rate_constant_per_second": {"r²SCAN+rVV10": [8.2, 10.4, 11.9], "rev-vdW-DF2": [10.2, 12.0, "at once"], "optB88-vdW": [4.4, 7.3, 9.3], "HSE06-D3(BJ)": [7.5, 9.9, 11.5], "ωB97M-V": [6.1, 8.7, 10.5], "spread": [5.8, 4.7, null]}}}, "notes_on_the_results": {"doubts": ["The bound precursor comes within 2.5 Å of its periodic image, so its energy includes that contact."]}}}, "comparison": {"about": "These are calculated steps on ideal slabs, and no forecast of whether or where a film grows, even where the methods agree. A rule that we built on such steps called 22 of 50 published cases of selective deposition rightly (44%), where always saying “no selectivity” gets 25. What follows comes from the same states as the rates above. The precursor's uptake is how often an empty site gains it for at least a second. Where the bound molecule stays that long, every collision is assumed to count, less any that a calculated saddle before that state turns back. Otherwise it's the collisions times the chance of its likeliest reaction that leaves its central atom there. It has a range where a product can fall back or carry that atom off, or where the whole molecule, if it ignored its neighbours, would fill most sites but leaves within a second, as the further step that uses that state up takes a second or no time. Where r²SCAN+rVV10 has a by-product leave within that second, its calculated exit is the further step, and gives no range. By our own criterion the inhibitor stays where a lone molecule takes the layer's form within 100 s at 100 Pa, and then can't return to the gas within a second. A form that loses an H to a metal, or an acidic one to a bare metallic nitride's N or a metal's adsorbed O (whose hop to the metal is assumed), stays instead unless it's over 0.2 eV uphill in free energy, with that H adsorbed or gone as H₂ at 0.1 Pa, and always where we lack the H's energy. The layer is then taken to be complete, unless heat removes one of its molecules, or takes one over the top of a scission on a metal (other than a β hydrogen's), within a second, which may only thin it, and the precursor then has no rate. Nor has it where a form that wouldn't last crosses such a top, or loses one of two fragments other than H, sooner than it returns to the gas. Otherwise, where no form stays the surface is taken to be clean, though a few molecules may still break there, and where only another form does, whose layer wasn't calculated, the precursor has no rate. A layer is full by our own cut-off on what a further molecule gains, and a missing molecule's site is as it was before the inhibitor came. Further bonds, cross-links and reactions of a molecule's leftover ligands are left out, and only a few sorts of loss were searched. A form that has given off a by-product is assumed not to return, though on a hydroxylated oxide it might, by taking a neighbouring OH's proton.", "the_inhibitor's_fate": {"Ru(0001)": {"note": "These leave out its decomposition, which has no calculated rate.", "r²SCAN+rVV10": ["stays unless it decomposes", "stays unless it decomposes", "stays unless it decomposes"], "rev-vdW-DF2": ["stays unless it decomposes", "stays unless it decomposes", "stays unless it decomposes"], "optB88-vdW": ["stays unless it decomposes", "stays unless it decomposes", "stays unless it decomposes"]}, "HfO₂": {"r²SCAN+rVV10": ["thins or decomposes", "thins or decomposes", "thins or decomposes"], "rev-vdW-DF2": ["thins or decomposes", "thins or decomposes", "thins or decomposes"], "optB88-vdW": ["thins or decomposes", "thins or decomposes", "thins or decomposes"], "HSE06-D3(BJ)": ["thins or decomposes", "thins or decomposes", "thins or decomposes"], "ωB97M-V": ["reacts too slowly to stay", "thins or decomposes", "thins or decomposes"]}}, "log10_of_the_precursor's_uptake_on_Ru(0001)_over_that_on_HfO₂": {"without the inhibitor": {"r²SCAN+rVV10": [0.0, 0.0, 0.0], "rev-vdW-DF2": [0.0, 0.0, 0.0], "optB88-vdW": [0.0, 0.0, 0.0], "spread": [0.0, 0.0, 0.0]}}, "at_250_C": {"the inhibitor": "By r²SCAN+rVV10, on Ru(0001) the inhibitor stays unless it decomposes, and on HfO₂ it thins or decomposes. On Ru(0001) one more molecule would still lower the free energy, by about 0.2 eV, so a real layer may be denser, and may block better. On Ru(0001) no rate is given for the layer's loss by heat. On HfO₂ heat removes a better-held molecule of the layer in very roughly 10^-5 s (C₆H₆N* + H* → aniline, +1.1 eV). What that leaves can differ from the calculated gap. On HfO₂ H₂O removes a better-held molecule of the layer in very roughly 10^-4 s (C₆H₆N* + H₂O → aniline + OH*, -0.2 eV). What that leaves can differ from the calculated gap.", "without the inhibitor": "By r²SCAN+rVV10, on Ru(0001) the precursor binds by 3.5 eV and stays, and is assumed to be taken up at every collision, which is an upper limit, as any barrier on its way in is left out. On HfO₂ the precursor binds by 3.5 eV and stays, and is assumed to be taken up at every collision, which is an upper limit, as any barrier on its way in is left out. Its calculated uptake is within tenfold on the two by all 3 methods. It's over 1 s⁻¹ on both by all 3 methods."}}, "run_times": {"about": "Measured hours of all the calculations that this pair draws on, most of which other records share. A card is a GPU.", "programs": ["dft", "dft", "PET-MAD-S 1.6.0", "dft-python", "simple-dftd3 1.7"], "r²SCAN+rVV10": {"core_hours": 3830.44}, "rev-vdW-DF2": {"core_hours": 220.06}, "optB88-vdW": {"core_hours": 262.71}, "HSE06-D3(BJ)": {"core_hours": 308.0, "card_hours": 0.23}, "ωB97M-V": {"core_hours": 1675.41, "card_hours": 0.4}, "searches, and other runs": {"core_hours": 1218.66, "card_hours": 0.38}}}